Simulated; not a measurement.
{"material": "amorphous SiO₂/largely crystalline HfO₂ with an oxide layer of 50% Ce and 50% Sc", "family": "dipole layers between amorphous silica and largely crystalline hafnia", "design": {"dopant": "Sc", "codopant": "Ce", "share": 50}, "added_cations_1e14_per_cm2": {"Ce": 3.63, "Sc": 3.63}, "method": "Learned potentials made this structure. NEP89 quenched the two films, and PET-MAD relaxed them, and then, with every mass set to 25 u, melted the middle of the stack at 5000 K, held it at 3200 K for 4.5 ps, cooled it to 1400 K in 9 ps and then to 100 K, and relaxed it. r²SCAN at 500 eV (PAW, Γ point, dipole correction) then relaxed it for up to 12 steps, towards 0.12 eV/Å. Atoms tagged 0 stayed where the potentials put them, and those tagged 2 moved as one body. The undoped stacks' and crystalline oxides' values were calculated beforehand in the DFT code, with the same PAW files. A threshold shift is the vacuum step of a blank, which is the same stack with a layer of HfO₂, less this stack's.", "check_against_measurements": "This method missed its check: for six elements, differences between mean shifts were 0.32 V off, where 0.25 was allowed and predicting no change gives 0.44. That supports a large change's direction, and not its size. The other quantities are unchecked. No measured shift was compared for Ce. Measured with Sc alone, in other stacks: −0.05 V for a whole film of its oxide, with fixed charge taken out (Adachi et al., ECS Transactions 11(4), 157, 2007).", "limits": "There is no silicon channel, gate metal or fixed charge, and the layer was put at the interface by hand. The potentials have no explicit long-range electrostatics. PET-MAD's energies favour large dipoles more than r²SCAN's do, so it probably exaggerates differences between layers. The slab's free faces can set its gap. The melt's height is fixed by an assumed volume for each oxide, which the added thickness mostly repeats.", "note": "This is one small glass. Its step scatters from glass to glass by 0.6 to 1.2 V, depending on the layer, so only the mean of many is a prediction. A state's shares are as the DFT code divides it among the atoms, and another division would give other shares.", "zero_of_the_shifts": "The blank only adds HfO₂ to HfO₂, which should shift nothing, yet its vacuum step lies 0.26 ± 0.05 V from that of the stack with no layer, for an unknown cause. So the zero of these shifts is unsure by about that much, and those from the blank were mostly more negative than the measured ones.", "threshold_shift_of_all_cells_V": {"mean": -0.417, "standard_error": 0.062, "cells": 126, "mean_from_the_stack_with_no_layer": -0.152}, "r2SCAN": {"vacuum_step_hafnia_less_silica_eV": -1.08, "slab_gap_eV": 1.561, "highest_filled_state_shares": {"Si": 0.0, "O": 0.95, "Hf": 0.05, "Ce": 0.01, "Sc": 0.0}, "lowest_empty_state_shares": {"Si": 0.0, "O": 0.03, "Hf": 0.0, "Ce": 0.96, "Sc": 0.0}, "threshold_shift_V": -0.942, "largest_force_left_eV_per_angstrom": 0.376, "dopants": {"Ce": {"effective_coordination_number": 5.04, "oxygen_bond_angstrom": 2.229, "share_of_its_oxygens_on_Si": 0.4, "share_of_its_oxygens_on_Hf": 0.65}, "Sc": {"effective_coordination_number": 5.4, "oxygen_bond_angstrom": 2.115, "share_of_its_oxygens_on_Si": 0.41, "share_of_its_oxygens_on_Hf": 0.59}}, "Si_O_Si_bridges": 41, "oxygens_on_one_Si": 14, "O_O_bonds": 0}, "structure_from_the_learned_potentials": {"cell_angstrom": [10.5, 10.5, 29.0], "elements": "Si O O Si O O Si O O O O O O O O O O O Si Si O Si O O O O Si Si O O Si O O Si Si O Si O Si Si O O O O Si Si O O O O O O O Si Si O O O Si Si Si O O Si O O O Si O O O Si O Hf Hf O Hf O O O Hf O O Hf O O O O O O Hf Hf Hf O O O O Hf O Hf Hf O O Hf Hf O O Hf O Hf Hf O Hf O Hf O Hf O O O O O Hf O O Hf O O O Hf O O O O O O O O O O O Hf O Hf O O Ce O O Sc O Sc O O O Ce O O O O Sc Ce Ce O Sc O", "tags": "1101100101110010011011110110010001000101000001111001001000110110100010101112221221122122211212112222111212211222211211112211221211212112212211121111111111111111111111", "positions_angstrom": [[4.136, 8.006, 10.394], [3.309, 6.852, 9.626], [6.627, 9.704, 5.37], [1.321, 7.25, 14.194], [7.043, 5.95, 12.331], [6.718, 4.893, 7.564], [4.509, 2.993, 8.277], [5.909, 2.875, 9.094], [7.6, 8.615, 7.662], [1.048, 8.197, 15.458], [9.068, 4.156, 12.672], [5.549, 7.256, 10.633], [5.556, 5.339, 5.227], [1.045, 4.351, 5.887], [4.108, 9.502, 9.697], [8.348, 3.036, 8.227], [1.243, 9.675, 5.501], [3.305, 8.336, 11.749], [9.504, 2.769, 11.979], [0.204, 8.68, 6.277], [9.68, 0.633, 16.333], [1.403, 1.025, 13.208], [1.516, 10.358, 12.135], [8.004, 7.344, 9.982], [4.457, 6.346, 7.346], [2.735, 6.524, 14.467], [1.76, 8.836, 11.724], [7.862, 9.688, 6.447], [9.864, 2.401, 6.19], [4.81, 3.16, 11.987], [4.021, 10.445, 8.386], [7.293, 3.114, 5.779], [2.915, 6.08, 5.253], [0.971, 2.35, 9.696], [3.371, 5.82, 8.409], [4.822, 3.277, 6.697], [7.117, 3.914, 8.807], [4.482, 5.464, 17.979], [1.555, 5.878, 6.143], [6.954, 6.427, 10.806], [3.652, 4.265, 8.826], [3.831, 10.454, 5.266], [1.917, 5.953, 7.724], [3.85, 1.557, 8.476], [6.113, 4.17, 6.225], [3.188, 3.029, 11.999], [7.155, 4.846, 10.151], [6.911, 3.806, 14.264], [0.132, 1.962, 12.835], [1.891, 1.73, 6.119], [5.171, 9.845, 7.405], [2.306, 2.627, 10.639], [8.015, 0.734, 6.935], [0.844, 2.901, 6.624], [6.542, 3.145, 15.733], [9.223, 9.119, 5.769], [2.683, 10.059, 7.551], [0.941, 3.118, 8.237], [0.269, 9.709, 9.287], [7.838, 8.852, 9.327], [2.395, 0.167, 6.064], [0.96, 7.955, 12.795], [7.748, 1.821, 18.767], [8.362, 2.306, 6.756], [1.13, 8.737, 10.252], [4.749, 7.971, 5.347], [0.517, 7.113, 5.886], [4.431, 6.442, 5.732], [9.2, 9.701, 9.667], [0.293, 8.938, 7.884], [0.802, 0.75, 9.377], [5.069, 9.499, 5.806], [2.072, 3.975, 19.177], [6.046, 2.316, 19.681], [6.16, 8.935, 19.596], [3.596, 9.131, 21.954], [4.714, 7.382, 22.243], [6.079, 0.379, 23.715], [2.252, 5.204, 16.631], [3.595, 5.636, 21.954], [4.711, 0.381, 22.24], [6.404, 1.543, 15.601], [2.545, 9.236, 17.902], [7.377, 9.125, 23.344], [3.596, 2.133, 21.952], [10.154, 7.407, 20.117], [8.847, 5.628, 21.955], [6.123, 2.125, 21.757], [8.521, 0.375, 23.765], [10.176, 2.909, 10.503], [0.811, 5.568, 19.596], [2.128, 9.129, 23.348], [3.44, 3.76, 17.479], [3.272, 3.883, 23.767], [10.124, 3.765, 20.148], [7.65, 9.376, 16.384], [8.521, 3.874, 23.764], [4.711, 3.884, 22.24], [8.526, 7.377, 23.772], [7.374, 2.124, 23.341], [3.716, 0.374, 18.288], [9.756, 5.54, 18.248], [7.745, 3.807, 16.634], [2.126, 2.132, 23.343], [0.763, 1.919, 16.211], [0.83, 3.882, 23.716], [8.848, 9.125, 21.954], [1.151, 9.04, 19.437], [5.346, 9.615, 17.914], [9.965, 7.377, 22.246], [9.961, 3.876, 22.241], [0.877, 9.12, 21.763], [7.376, 5.626, 23.344], [4.835, 7.43, 20.164], [5.757, 9.801, 15.832], [3.278, 7.384, 23.773], [1.106, 2.082, 19.611], [8.016, 9.368, 19.261], [4.703, 2.225, 18.22], [8.415, 9.681, 13.432], [6.124, 9.123, 21.759], [6.084, 7.377, 23.717], [1.866, 4.603, 14.677], [10.255, 2.315, 18.054], [6.08, 3.88, 23.715], [2.126, 5.632, 23.346], [5.131, 0.381, 20.073], [0.873, 2.125, 21.759], [4.805, 3.882, 20.209], [8.779, 3.716, 18.449], [6.124, 5.627, 21.758], [10.256, 9.027, 17.956], [0.874, 5.626, 21.761], [7.011, 7.049, 18.885], [10.273, 0.419, 19.99], [3.272, 0.383, 23.765], [8.846, 2.124, 21.951], [7.171, 4.194, 19.486], [0.834, 7.376, 23.722], [0.83, 0.381, 23.716], [2.302, 0.363, 19.824], [5.688, 5.663, 19.561], [1.952, 7.095, 19.028], [9.962, 0.376, 22.241], [5.48, 10.456, 13.825], [0.105, 3.626, 15.379], [3.156, 7.308, 16.878], [2.176, 1.823, 17.747], [0.344, 5.927, 14.154], [6.791, 3.9, 12.283], [6.792, 9.682, 10.25], [9.041, 0.315, 18.326], [1.199, 0.568, 14.72], [4.014, 0.43, 16.169], [2.63, 2.874, 15.528], [9.493, 9.22, 15.398], [7.99, 2.08, 11.873], [4.975, 3.566, 15.939], [4.714, 8.097, 15.824], [2.906, 1.732, 13.057], [4.31, 1.753, 14.832], [7.01, 0.005, 12.298], [8.844, 5.178, 14.764], [2.472, 4.223, 12.801], [8.904, 7.547, 18.477], [8.783, 6.918, 15.74]]}, "structure_after_r2SCAN": {"cell_angstrom": [10.5, 10.5, 29.0], "elements": "Si O O Si O O Si O O O O O O O O O O O Si Si O Si O O O O Si Si O O Si O O Si Si O Si O Si Si O O O O Si Si O O O O O O O Si Si O O O Si Si Si O O Si O O O Si O O O Si O Hf Hf O Hf O O O Hf O O Hf O O O O O O Hf Hf Hf O O O O Hf O Hf Hf O O Hf Hf O O Hf O Hf Hf O Hf O Hf O Hf O O O O O Hf O O Hf O O O Hf O O O O O O O O O O O Hf O Hf O O Ce O O Sc O Sc O O O Ce O O O O Sc Ce Ce O Sc O", "tags": "1101100101110010011011110110010001000101000001111001001000110110100010101112221221122122211212112222111212211222211211112211221211212112212211121111111111111111111111", "positions_angstrom": [[4.144, 8.002, 10.388], [3.32, 6.839, 9.634], [6.627, 9.704, 5.37], [1.028, 7.217, 14.074], [7.066, 5.981, 12.308], [6.718, 4.893, 7.564], [4.509, 2.993, 8.277], [5.907, 2.882, 9.101], [7.6, 8.615, 7.662], [0.717, 8.248, 15.25], [8.867, 4.047, 12.677], [5.566, 7.264, 10.603], [5.556, 5.339, 5.227], [1.045, 4.351, 5.887], [4.108, 9.503, 9.699], [8.348, 3.036, 8.227], [1.243, 9.675, 5.501], [3.31, 8.309, 11.745], [9.318, 2.699, 11.915], [0.204, 8.68, 6.277], [9.204, 0.528, 16.026], [1.245, 0.966, 13.166], [1.488, 10.257, 12.176], [8.031, 7.336, 9.958], [4.457, 6.346, 7.346], [2.371, 6.428, 14.475], [1.754, 8.767, 11.672], [7.862, 9.688, 6.447], [9.864, 2.401, 6.19], [4.606, 3.244, 11.894], [4.021, 10.445, 8.386], [7.293, 3.114, 5.779], [2.915, 6.08, 5.253], [0.862, 2.364, 9.69], [3.371, 5.82, 8.409], [4.822, 3.277, 6.697], [7.117, 3.914, 8.807], [3.944, 5.42, 17.846], [1.555, 5.878, 6.143], [6.971, 6.451, 10.794], [3.652, 4.265, 8.826], [3.831, 10.454, 5.266], [1.917, 5.953, 7.724], [3.85, 1.557, 8.476], [6.113, 4.17, 6.225], [3.005, 3.064, 12.009], [7.134, 4.861, 10.138], [6.474, 4.169, 14.092], [-0.054, 1.832, 12.721], [1.891, 1.73, 6.119], [5.171, 9.845, 7.405], [2.167, 2.648, 10.644], [8.015, 0.734, 6.935], [0.844, 2.901, 6.624], [6.042, 3.276, 15.401], [9.223, 9.119, 5.769], [2.683, 10.059, 7.551], [0.941, 3.118, 8.237], [0.264, 9.714, 9.278], [7.85, 8.841, 9.309], [2.395, 0.167, 6.064], [0.888, 7.777, 12.58], [7.082, 1.648, 18.445], [8.362, 2.306, 6.756], [1.195, 8.757, 10.175], [4.749, 7.971, 5.347], [0.517, 7.113, 5.886], [4.431, 6.442, 5.732], [9.204, 9.679, 9.674], [0.293, 8.938, 7.884], [0.745, 0.766, 9.363], [5.069, 9.499, 5.806], [1.425, 3.779, 19.036], [5.413, 2.122, 19.418], [5.573, 8.725, 19.402], [2.915, 8.944, 21.712], [4.032, 7.196, 22.001], [5.397, 0.193, 23.474], [1.709, 5.178, 16.651], [2.914, 5.449, 21.713], [4.03, 0.194, 21.999], [5.867, 1.731, 14.894], [1.876, 9.07, 17.706], [6.696, 8.938, 23.102], [2.915, 1.946, 21.711], [9.497, 7.22, 19.847], [8.165, 5.442, 21.713], [5.442, 1.938, 21.515], [7.84, 0.188, 23.524], [10.034, 2.906, 10.462], [0.163, 5.433, 19.368], [1.447, 8.943, 23.106], [2.898, 3.733, 17.576], [2.591, 3.696, 23.525], [9.47, 3.6, 19.924], [7.144, 9.404, 16.316], [7.84, 3.687, 23.523], [4.03, 3.697, 21.999], [7.845, 7.19, 23.53], [6.692, 1.938, 23.1], [3.107, 0.128, 18.102], [9.152, 5.341, 17.987], [7.293, 3.714, 16.38], [1.444, 1.945, 23.101], [0.245, 1.842, 16.073], [0.148, 3.695, 23.475], [8.167, 8.938, 21.712], [0.483, 8.863, 19.246], [4.567, 9.14, 17.752], [9.284, 7.19, 22.004], [9.28, 3.69, 22.0], [0.196, 8.933, 21.522], [6.695, 5.439, 23.102], [4.231, 7.226, 19.95], [5.273, 9.378, 15.646], [2.596, 7.197, 23.532], [0.458, 1.827, 19.413], [7.389, 9.21, 18.997], [4.087, 2.007, 17.917], [8.455, 9.557, 13.216], [5.443, 8.936, 21.518], [5.403, 7.19, 23.475], [1.449, 4.577, 14.686], [9.632, 2.147, 17.841], [5.398, 3.693, 23.473], [1.444, 5.445, 23.105], [4.522, 0.192, 19.796], [0.192, 1.938, 21.517], [4.118, 3.696, 19.881], [8.18, 3.529, 18.261], [5.443, 5.44, 21.517], [9.655, 8.872, 17.689], [0.193, 5.439, 21.519], [6.455, 6.856, 18.696], [9.616, 0.226, 19.737], [2.591, 0.196, 23.524], [8.164, 1.937, 21.709], [6.564, 3.961, 19.32], [0.153, 7.189, 23.48], [0.149, 0.195, 23.475], [1.697, 0.141, 19.685], [5.175, 5.498, 19.405], [1.367, 6.951, 18.932], [9.281, 0.189, 22.0], [5.519, 9.672, 13.647], [-0.345, 3.599, 15.234], [2.761, 7.209, 16.846], [1.542, 1.517, 17.614], [-0.046, 5.972, 14.098], [6.596, 3.894, 12.141], [6.779, 9.663, 10.195], [8.355, 0.125, 17.986], [1.02, 0.575, 14.685], [3.685, 0.147, 15.958], [2.155, 2.888, 15.637], [9.112, 9.062, 15.261], [7.801, 2.046, 11.776], [4.53, 3.634, 15.87], [4.428, 7.636, 15.65], [2.738, 1.736, 13.059], [3.792, 1.819, 14.986], [6.886, -0.096, 12.269], [8.491, 5.144, 14.686], [2.206, 4.171, 12.86], [8.287, 7.349, 18.067], [8.347, 6.92, 15.84]]}, "run_times": ["melt and quench of 2 cells with the learned potential PET-MAD, 64 runs (166 atoms): 2,159 to 4,455 s each on 4 vCPUs (AMD EPYC, Intel Xeon).", "r²SCAN relaxation, 127 runs (166 atoms): 387 to 5,953 s each on 16 vCPUs (AMD EPYC, Intel Xeon).", "HSE06 single point, 4 runs (166 atoms): 468 to 1,099 s each on 16 vCPUs (AMD EPYC, Intel Xeon)."]}